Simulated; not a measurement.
{"title": "The residual resistivity of TaN (WC type) with vacancies on sites of Ta, 11.8 for each 100 of all its sites, which is 24% of its Ta sites", "composition, at.%": {"Ta": 43.3, "N": 56.7}, "the perfect crystal": "TaN (WC type), P-6m2 (187)", "series": ["The residual resistivity of TaN (WC type) with vacancies on sites of Ta", "The residual resistivity of TaN (WC type) with defects, about 12 for each 100 of all the crystal's sites", "The residual resistivity of nitrides with vacancies on sites of the other element, about 12 for each 100 of all the crystal's sites"], "method": "The Kubo–Greenwood formula, summed by our own script on the levels and velocities of plane-wave PAW DFT in VASP 6.6.1, in r²SCAN, PBEsol and LDA, all on structures that PBEsol relaxed at 520 eV on 2×2×2 k-points. Each method has one self-consistent run on each cell, on 8 other inequivalent k-points, at 400 eV, with a Gaussian smearing of 0.1 eV and the PBE PAW datasets N and Ta. The runs have no spin, and no moments were tried. A periodic cell conducts perfectly by itself, so each one's conductivity, as a mean over directions, was summed with an added scattering rate η of 0.1 to 0.5 eV (a Lorentzian's half width), and fitted to 1/(ρ + aη) + cη. The result is the cells' mean ρ, and the extrapolation is our own. The atoms are at rest, so it leaves out phonons, as well as grain boundaries, surfaces, spin–orbit coupling and localisation beyond the cell.", "structures found by": "Three supercells of different shapes each had 102 Ta and 102 N sites. In each, 24 random Ta atoms were taken out. Each cell was shaken and relaxed on the learned potential PET-MAD, and PBEsol then relaxed its atoms and its cell. The disorder is frozen in, and wasn't annealed. We didn't calculate whether the crystal would hold so much, or would hold it in this form, so a real film may instead have other defects, clusters or a second phase.", "our tests": "We compared about 680 of our results with about 3 defects for each 100 sites, in PBEsol, with the dilute limit by another method and program, which they needn't match exactly. In hosts with ample carriers, about 530 defects with no spin gave a median of 0.99 times that limit, with four fifths between 0.78 and 1.22 times, and all between 0.3 and 2.5. Another 70 weak scatterers, whose limit is under 5 µΩ·cm, gave 0.8 to 2.3 times, and 34 that were run with spin 0.2 to 1.9. In semimetals and other hosts with few carriers, 46 gave 0.1 to 3.3 times. That leaves out the cases that we call unresolved and ten whose guests lay in another place, and no larger amount was compared. The functionals share these errors, so their spread is no bound on them.", "lab check": "This method narrowly passed its lab check on crystals. r²SCAN (or PBEsol, for three with moments) was off by a factor of 1.32 on average, where our limit for passing is 1.35, against the measured residual resistivities of 21 crystals with 2 to 26% of vacancies or solutes. It gave 0.6 to 1.3 times the measured value, but 3.5 times for one nitride whose perfect crystal is unstable. It put in the right order all ten pairs that differ only in amount, and whose measured values differ by over 20%. None had interstitials or exchanged atoms, and none was of NiAl, TiN, Ru, Mo, Rh or Ir.", "doubts": ["Some of these results are doubtful; see the notes after them."], "results": {"r²SCAN": {"the residual resistivity, in µΩ·cm": 572, "the same from each cell alone, µΩ·cm": [583, 604, 529], "the same from η of 0.2 to 0.6 eV, µΩ·cm": 562, "the same for the perfect crystal, which should give zero, µΩ·cm": 268.8, "states at the Fermi level, per eV and atom": 0.23}, "PBEsol": {"the residual resistivity, in µΩ·cm": 497, "the same from each cell alone, µΩ·cm": [506, 521, 463], "the same from η of 0.2 to 0.6 eV, µΩ·cm": 489, "the same for the perfect crystal, which should give zero, µΩ·cm": 179.2, "states at the Fermi level, per eV and atom": 0.26, "the perfect crystal's states there": 0.033}, "LDA": {"the residual resistivity, in µΩ·cm": 489, "the same from each cell alone, µΩ·cm": [501, 511, 454], "the same from η of 0.2 to 0.6 eV, µΩ·cm": 481, "the same for the perfect crystal, which should give zero, µΩ·cm": 178.3, "states at the Fermi level, per eV and atom": 0.27, "the perfect crystal's states there": 0.033}}, "the methods' range, as % of their mean": 16, "the resistivity over the number of defects for each 100 of all the sites, µΩ·cm": {"r²SCAN": 49, "PBEsol": 42, "LDA": 42}, "each element's rough share of the states at the Fermi level within the atoms' spheres, in r²SCAN, %": {"Ta": 85, "N": 15}, "the relaxed cells, in PBEsol": {"density, g/cm³": 12.2, "the perfect crystal's density, g/cm³": 15.2, "swelling over the perfect crystal with as many sites, % by volume (unsure by 0.5 points or more)": -2.8, "the largest principal strain of any cell against the perfect crystal, at equal volumes, % (unsure by up to 2 points)": 3.5, "rms move of the atoms from their sites, Å": 0.25, "shortest and typical distance from an atom of the first element to the nearest of the second, Å": {"Ta–Ta": [2.7, 2.82], "Ta–N": [1.85, 2.06], "N–N": [2.41, 2.66]}}, "the first cell": {"vectors, Å": [[8.887, 0.127, -8.281], [5.932, 10.092, 5.379], [7.314, -7.642, 8.298]], "atoms, Å": [["N", 10.26, 1.02, -6.85], ["N", 7.2, -4.22, 6.95], ["N", 5.9, -1.66, 4.06], ["N", 4.52, 0.9, -1.39], ["N", 4.45, 0.91, 1.48], ["N", 4.34, 0.83, 4.23], ["N", 10.41, -4.22, 4.14], ["N", 10.37, -4.25, 7.08], ["N", 2.98, 3.31, 1.29], ["N", 8.88, -1.56, 1.35], ["N", 8.89, -1.76, 4.27], ["N", 8.72, -1.97, 6.84], ["N", 7.41, 0.89, -4.02], ["N", 7.38, 0.8, -1.35], ["N", 7.3, 0.68, 1.5], ["N", 7.31, 0.75, 4.17], ["N", 7.19, 0.9, 6.85], ["N", 5.66, 3.35, 1.49], ["N", 5.89, 3.37, 4.06], ["N", 4.6, 6.0, 4.04], ["N", 13.19, -4.05, 1.3], ["N", 13.22, -4.05, 4.34], ["N", 5.87, 3.36, -1.25], ["N", 11.69, -1.66, -1.32], ["N", 11.69, -1.66, 1.49], ["N", 11.6, -1.71, 4.24], ["N", 11.57, -1.83, 7.06], ["N", 11.6, -1.71, 9.74], ["N", 10.37, 0.82, -3.99], ["N", 10.26, 0.85, -1.38], ["N", 10.14, 0.94, 1.7], ["N", 10.24, 0.53, 4.32], ["N", 10.25, 0.83, 6.8], ["N", 10.2, 0.83, 9.65], ["N", 8.87, 3.19, -1.42], ["N", 8.56, 3.29, 1.3], ["N", 8.87, 3.23, 4.02], ["N", 8.93, 3.27, 6.75], ["N", 7.04, 5.92, 1.06], ["N", 7.36, 6.0, 3.98], ["N", 7.46, 5.94, 6.7], ["N", 16.29, -3.98, 1.21], ["N", 8.95, 3.31, -3.97], ["N", 14.76, -1.79, -1.62], ["N", 14.54, -1.32, 0.85], ["N", 15.17, -1.92, 3.15], ["N", 14.38, -1.89, 6.11], ["N", 13.34, 0.88, -1.38], ["N", 13.07, 1.04, 1.61], ["N", 13.15, 0.24, 4.29], ["N", 13.23, 0.83, 6.79], ["N", 13.24, 0.89, 9.63], ["N", 6.01, 8.46, 3.97], ["N", 11.87, 3.44, -4.01], ["N", 11.85, 3.73, -1.53], ["N", 11.63, 3.62, 1.25], ["N", 11.81, 2.68, 3.79], ["N", 11.83, 3.11, 6.78], ["N", 11.81, 3.27, 9.48], ["N", 10.69, 6.17, -1.53], ["N", 10.46, 6.16, 1.17], ["N", 10.33, 5.82, 3.89], ["N", 10.3, 5.81, 6.79], ["N", 10.38, 5.72, 9.4], ["N", 8.81, 8.37, 3.81], ["N", 2.91, -1.7, 1.51], ["N", 17.52, -1.61, 1.28], ["N", 17.88, -1.49, 3.93], ["N", 16.15, 1.1, 1.31], ["N", 16.47, 1.05, 4.04], ["N", 16.46, 0.89, 6.75], ["N", 9.04, 8.4, 1.4], ["N", 14.96, 3.57, -1.54], ["N", 14.88, 3.55, 1.26], ["N", 14.69, 3.39, 3.99], ["N", 14.59, 3.33, 6.69], ["N", 14.75, 3.19, 9.49], ["N", 8.78, -6.81, 6.92], ["N", 13.42, 6.05, -1.53], ["N", 13.43, 6.01, 1.18], ["N", 13.52, 6.05, 4.09], ["N", 13.41, 5.81, 6.86], ["N", 7.23, -4.42, 4.1], ["N", 11.86, 8.53, 1.25], ["N", 6.02, -1.65, -1.37], ["N", 5.76, -1.62, 1.37], ["N", 19.24, 0.93, 3.99], ["N", 11.91, 8.59, -1.49], ["N", 17.74, 3.45, 1.26], ["N", 17.73, 3.46, 4.03], ["N", 17.84, 3.51, 6.8], ["N", 11.9, -6.59, 4.24], ["N", 16.31, 5.99, 1.25], ["N", 16.27, 5.95, 4.03], ["N", 10.3, -4.22, 1.49], ["N", 14.86, 8.6, -1.51], ["N", 8.87, -1.58, -4.11], ["N", 8.84, -1.59, -1.26], ["N", 20.7, 3.48, 4.02], ["N", 14.74, -6.72, 1.41], ["N", 13.27, -4.24, -1.31], ["N", 11.76, -1.52, -4.15], ["Ta", 0.06, 0.05, 0.01], ["Ta", 5.83, -5.08, 5.5], ["Ta", 4.39, -2.54, 2.76], ["Ta", 8.88, 10.1, 2.61], ["Ta", 2.83, 0.01, 2.71], ["Ta", 8.79, -5.18, 2.98], ["Ta", 8.78, -5.18, 8.28], ["Ta", 7.34, -2.52, 0.21], ["Ta", 7.23, -2.65, 5.32], ["Ta", 13.32, -7.43, 2.82], ["Ta", 5.96, 0.06, -2.71], ["Ta", 5.86, -0.07, 0.06], ["Ta", 5.81, -0.06, 2.81], ["Ta", 5.85, -0.13, 5.61], ["Ta", 4.49, 2.5, 0.06], ["Ta", 4.21, 2.59, 2.83], ["Ta", 11.78, -4.99, 0.05], ["Ta", 12.03, -4.86, 2.81], ["Ta", 11.84, -5.0, 5.6], ["Ta", 10.37, -2.42, -2.72], ["Ta", 10.33, -2.44, 0.08], ["Ta", 10.27, -2.5, 2.83], ["Ta", 10.26, -2.67, 5.65], ["Ta", 10.23, -2.51, 8.59], ["Ta", 8.89, 0.25, -5.47], ["Ta", 8.85, 0.03, -2.7], ["Ta", 8.84, 0.22, 0.07], ["Ta", 8.79, -0.12, 2.88], ["Ta", 8.76, -0.11, 5.71], ["Ta", 7.45, 2.71, -2.58], ["Ta", 7.27, 2.53, 2.5], ["Ta", 7.4, 2.5, 5.39], ["Ta", 13.44, -2.39, 7.66], ["Ta", 5.84, 5.15, 2.51], ["Ta", 6.03, 5.12, 5.34], ["Ta", 14.72, -4.94, 0.13], ["Ta", 13.16, -2.44, -0.12], ["Ta", 13.71, -2.04, 4.34], ["Ta", 11.76, 0.04, -2.56], ["Ta", 11.7, -0.04, 2.78], ["Ta", 11.75, -0.19, 5.79], ["Ta", 11.78, 0.0, 10.8], ["Ta", 10.34, 2.65, -2.58], ["Ta", 10.12, 2.88, 2.3], ["Ta", 10.38, 2.37, 5.33], ["Ta", 10.33, 2.27, 8.16], ["Ta", 9.1, 5.15, 5.12], ["Ta", 8.89, 5.0, 8.09], ["Ta", 7.39, 7.52, 2.37], ["Ta", 7.61, 7.7, 5.31], ["Ta", 16.11, -2.35, -0.06], ["Ta", 16.7, -2.95, 3.03], ["Ta", 14.43, 0.48, 0.34], ["Ta", 13.31, 2.67, -2.59], ["Ta", 13.07, 2.87, 2.28], ["Ta", 13.27, 2.14, 5.28], ["Ta", 13.34, 2.31, 8.1], ["Ta", 13.34, 2.56, 10.9], ["Ta", 11.95, 5.27, -3.01], ["Ta", 11.76, 5.21, -0.03], ["Ta", 11.83, 4.92, 7.93], ["Ta", 10.33, 7.73, -0.11], ["Ta", 10.41, 7.43, 2.8], ["Ta", 17.61, 0.08, 2.49], ["Ta", 17.75, 0.04, 5.37], ["Ta", 16.3, 2.64, -0.13], ["Ta", 16.24, 2.62, 2.7], ["Ta", 16.3, 2.45, 5.61], ["Ta", 14.86, 5.16, -0.16], ["Ta", 14.83, 5.18, 2.65], ["Ta", 14.72, 5.05, 5.46], ["Ta", 13.43, 7.76, -2.92], ["Ta", 13.37, 7.72, -0.13], ["Ta", 13.36, 7.58, 2.69], ["Ta", 19.2, 2.64, 2.65], ["Ta", 19.22, 2.61, 5.41], ["Ta", 17.8, 5.15, 2.63], ["Ta", 16.29, 7.71, -0.13]]}, "notes_on_the_results": {"doubts": ["Above about 300 µΩ·cm, localisation and the functionals' too small gaps matter, so the true value may be far higher.", "The perfect crystal should give zero, but gives 270 µΩ·cm in r²SCAN, 180 µΩ·cm in PBEsol and 180 µΩ·cm in LDA, as the fit can take low transitions between a crystal's own bands for scattering. But these cells' spectrum in PBEsol is flat on average up to 0.3 eV, and each method's value is within 10% of what its lowest 0.05 eV gives with no fit, so the fit probably doesn't err so here.", "The perfect crystal has few or slow carriers, which so few k-points sample poorly, so with few or weak defects the value may be off severalfold.", "A cell changed its shape by 3%, which a film's surroundings might not allow."]}, "run_times": ["relaxations with the learned potential PET-MAD, and not DFT, 4 runs (180 to 204 atoms): 33 to 68 s each on 4 vCPUs (AMD EPYC, Intel Xeon).", "PBEsol relaxation, in VASP, 7 runs (180 to 204 atoms): 863 to 3,319 s each on 32 vCPUs (AMD EPYC).", "r²SCAN single point with optical matrix elements, in VASP, 6 runs (180 to 204 atoms): 834 to 1,572 s each on 32 vCPUs (AMD EPYC).", "PBEsol single point with optical matrix elements, in VASP, 6 runs (180 to 204 atoms): 705 to 1,326 s each on 32 vCPUs (AMD EPYC, Intel Xeon).", "LDA single point with optical matrix elements, in VASP, 6 runs (180 to 204 atoms): 591 to 1,317 s each on 32 vCPUs (AMD EPYC)."]}